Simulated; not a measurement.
{"formula": "K3BiSe3", "space_group": "P2_13", "property": "band gap", "method": {"name": "HSE06, without phonons or spin–orbit coupling, but for the values that name the coupling", "program": "dft", "known_error": "In our tests on 56 compounds of Tl, Pb or Bi, HSE06 without spin–orbit coupling missed the measured gap by 0.5 eV on average, and was usually too wide."}, "notes": ["HSE06's band edges were sought on its k-mesh, at points where the ground state's bands lie at or near their edges, and where its own levels pointed to a narrower gap. So a place that symmetry doesn't fix is usually taken from those bands, and is only rough.", "The change that spin–orbit coupling makes to the gap is from HSE06 made self-consistent with it.", "HSE06's band edges weren't searched for again with the coupling, so its gap with that may really be narrower.", "In our tests on 16 gaps under 4 eV, HSE06 with the coupling was 0.2 eV narrower than measured on average, and it can be 1 eV narrower in an ionic crystal.", "Coordinates of k are in the reciprocal axes of the conventional cell."], "caution": "The crystal's structure or ground state is in some doubt; see the notes after the results.", "structure": {"cell": {"a": 9.685}, "sites": [["K", "4a", 0.0715, 0.0715, 0.0715], ["K", "4a", 0.3155, 0.3155, 0.3155], ["K", "4a", 0.8243, 0.8243, 0.8243], ["Bi", "4a", 0.538, 0.538, 0.538], ["Se", "12b", 0.0006, 0.2253, 0.3859]], "relaxed_in": "r²SCAN+rVV10", "starting_structure": "a measured one from the Crystallography Open Database"}, "values": {"band_gap_eV": 2.87, "gap_type": "indirect, but nearly direct", "valence_top_at": "near k = (0.28, 0, 0)", "conduction_bottom_at": "near k = (0.44, 0, 0)", "least_direct_gap_eV": 2.88, "least_direct_gap_at": "near k = (0.33, 0, 0.11)", "band_gap_with_spin_orbit_eV": 2.46, "least_direct_gap_with_spin_orbit_eV": 2.47}, "ground_state": {"method": "r²SCAN+rVV10", "program": "dft", "energy_above_hull_meV_per_atom": 0, "band_gap_eV": 2.4, "band_gap_with_spin_orbit_eV": 2.02, "magnetic_order": "none"}, "notes_on_the_results": {"notes": ["At their nearest, the two edges' k-points lie 0.11 Å⁻¹ apart.", "The remaining notes are on the crystal's structure and ground state.", "The ground state's band edges weren't searched for again with spin–orbit coupling, so its gap with that may be too wide."]}, "run_times": {"this_property": ["HSE06 single point with band energies (28 atoms, 3×3×3 k-mesh, bands at 6 k-points): 1.9 min on 32 vCPUs (AMD EPYC).", "HSE06 single point with band energies (28 atoms, 4 k-points, bands at 5 k-points): 1.8 min on 16 vCPUs (AMD EPYC).", "HSE06+SOC single point with band energies (28 atoms, 4 k-points, bands at 5 k-points): 5.9 min on 32 vCPUs (AMD EPYC).", "Together these used 4.6 vCPU-hours."]}}